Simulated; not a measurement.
{"formula": "TaO2(OH)", "space_group": "P1", "property": "orbital make-up of the electronic states", "method": {"name": "r²SCAN, with Löwdin's projections of the states", "program": "our DFT code", "known_error": "In our tests on 61 crystals, our DFT code and VASP agreed within 0.05 eV on a centre and 1 point on a share nine times in ten, but another choice of orbitals often changes a share by 10 to 60% of itself, and typically moves a centre by 0.1 eV, or by 0.3 for an early metal's d and 0.7 for a metal's p."}, "notes": ["Our DFT code projects the states on free atoms' orbitals, made orthogonal by Löwdin's method, and our own script averages over energy, so counts and shares are approximate.", "A shell's centre is the mean energy of the middle 80% of its filled states, over all its element's atoms, and its marks are the means around their 10% and 90% points. Its count includes its share of the bonds, so a formally empty shell has one too.", "What a shell has below the lowest energy that is counted, as in the 2s bands of N, O and F, is left out, so its count can be short.", "Energies are from the valence-band top, and states are counted down to −12 eV. A shell may have gaps between its marks, so its centre is a mean and needn't be a level. Weight in a distant band can pull a mark far out, and the centre too.", "The shares of the highest filled and the lowest empty state are means over any states that are degenerate with them. Those within 0.3 eV can differ, since a flatter band nearby can outweigh that state.", "The rest of the states lies in shells that aren't named, such as most elements' outer s, or in no orbital, as between the atoms. Most metals' empty p shells aren't projected on, so their neighbours' counts and shares take in part of that weight.", "These states are calculated without spin–orbit coupling, which would split Ta 5d.", "The remaining notes are on the crystal's structure and ground state.", "In a wide-gap oxide of Ti, V, Nb, Ta, Mo or W, the gap in r²SCAN is typically 0 to 15% below the measured edge of absorption, by our tests."], "caution": "The crystal's structure or ground state is in some doubt; see the notes after the results.", "structure": {"cell": {"a": 6.598, "b": 6.62, "c": 6.621, "alpha": 109.03, "beta": 109.68, "gamma": 109.68}, "sites": [["Ta", "1a", 0, 0, 0], ["Ta", "1a", 0.0007, 0.4988, 0.4967], ["Ta", "1a", 0.5045, 0.015, 0.5019], ["Ta", "1a", 0.5345, 0.5463, 0.044], ["O", "1a", 0.0496, 0.3099, 0.2592], ["O", "1a", 0.195, 0.3994, 0.746], ["O", "1a", 0.2164, 0.994, 0.3026], ["O", "1a", 0.3466, 0.2198, 0.0443], ["O", "1a", 0.3456, 0.818, 0.6487], ["O", "1a", 0.4521, 0.7212, 0.2564], ["O", "1a", 0.6231, 0.3483, 0.7992], ["O", "1a", 0.6925, 0.8077, 0.992], ["O", "1a", 0.7049, 0.2229, 0.4154], ["O", "1a", 0.8237, 0.601, 0.302], ["O", "1a", 0.837, 0.0552, 0.7462], ["O", "1a", 0.9853, 0.7069, 0.7954], ["H", "1a", 0.0611, 0.2616, 0.7359], ["H", "1a", 0.4712, 0.2037, 0.1609], ["H", "1a", 0.4758, 0.8358, 0.7938], ["H", "1a", 0.7704, 0.4742, 0.8144]], "relaxed_in": "r²SCAN", "starting_structure": "a calculated one from the Alexandria database"}, "values": {"filled_shells": {"Ta 5d": {"electrons_per_atom": 2.3, "centre_eV": -3.86, "lower_mark_eV": -6.0, "upper_mark_eV": -1.8}, "O 2p": {"electrons_per_atom": 4.9, "centre_eV": -2.83, "lower_mark_eV": -5.9, "upper_mark_eV": -0.8}, "H 1s": {"electrons_per_atom": 0.3, "centre_eV": -6.4, "lower_mark_eV": -7.2, "upper_mark_eV": -3.8}}, "shares_within_0.3_eV_of_the_valence_band_top_percent": {"O 2p": 97, "Ta 5d": 2, "the rest": 1}, "shares_within_0.3_eV_of_the_conduction_band_bottom_percent": {"Ta 5d": 93, "O 2p": 5, "the rest": 1}, "shares_of_the_highest_filled_state_percent": {"O 2p": 98, "Ta 5d": 1, "the rest": 1}, "shares_of_the_lowest_empty_state_percent": {"Ta 5d": 97, "O 2p": 2}}, "ground_state": {"method": "r²SCAN", "program": "our DFT code", "energy_above_hull_meV_per_atom": 20, "magnetic_order": "none"}, "notes_on_the_results": {"notes": ["The remaining notes are on the crystal's structure and ground state.", "Learned potentials relaxed some other structures of this formula and put them higher, and DFT didn't calculate them, so one may still be lower."]}, "run_times": {"this_property": ["Our DFT code, r²SCAN single point with density of states (20 atoms, 5×5×5 k-mesh, 1,100-point k-mesh for the density of states): 75 s on 16 vCPUs (AMD EPYC)."]}}